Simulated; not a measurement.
{"formula": "Cs2ThMo3O12", "space_group": "Pnnm", "property": "electric field gradients and quadrupole couplings", "method": {"name": "r²SCAN", "program": "dft", "known_error": "In our tests on 74 crystals, 83 quadrupole couplings of various elements lay typically 10% from the measured ones, and within 25% four times in five, though small ones can be far off."}, "notes": ["The gradients are for atoms at rest. Vzz is the tensor's principal value of largest size. A coupling is the size of eQVzz/h, for the isotope's tabulated quadrupole moment Q (Stone, IAEA, INDC(NDS)-0833, 2021). A site's number counts its element's sites in the structure's order.", "Spin–orbit coupling is left out, which can move the gradients at and beside Th. In our tests it moved some heavy elements' by next to nothing, and Bi's in Bi₂Se₃ by over half.", "We haven't compared a gradient at Th with measurement, so the known error doesn't cover it.", "The remaining notes are on the crystal's structure and ground state.", "In a wide-gap oxide of Ti, V, Nb, Ta, Mo or W, the gap in r²SCAN is typically 0 to 15% below the measured edge of absorption, by our tests."], "caution": "Some of these results are doubtful; see the notes after them.", "values": {"sites": {"Cs1": {"Vzz_1e21_V_per_m2": 9.2, "asymmetry": 0.25, "isotope": "133Cs", "quadrupole_coupling_size_MHz": 0.763, "highest_NQR_line_MHz": 0.163}, "Cs2": {"Vzz_1e21_V_per_m2": 4.65, "asymmetry": 0.83, "isotope": "133Cs", "quadrupole_coupling_size_MHz": 0.386, "highest_NQR_line_MHz": 0.077}, "Th": {"Vzz_1e21_V_per_m2": -17.1, "asymmetry": 0.47, "isotope": "229Th", "quadrupole_coupling_size_MHz": 1284, "highest_NQR_line_MHz": 371}, "Mo1": {"Vzz_1e21_V_per_m2": -6.0, "asymmetry": 0.87, "isotope": "95Mo", "quadrupole_coupling_size_MHz": 3.19, "highest_NQR_line_MHz": 0.862}, "Mo2": {"Vzz_1e21_V_per_m2": -5.77, "asymmetry": 0.38, "isotope": "95Mo", "quadrupole_coupling_size_MHz": 3.07, "highest_NQR_line_MHz": 0.896}, "O1": {"Vzz_1e21_V_per_m2": 0.72, "asymmetry": 0.19, "Vzz_axis": "at 23° to its shortest bond (to Mo)", "isotope": "17O", "quadrupole_coupling_size_MHz": 0.446, "highest_NQR_line_MHz": 0.133}, "O2": {"Vzz_1e21_V_per_m2": 2.95, "asymmetry": 0.96, "Vzz_axis": "towards a neighbouring Mo", "isotope": "17O", "quadrupole_coupling_size_MHz": 1.82, "highest_NQR_line_MHz": 0.486}, "O3": {"Vzz_1e21_V_per_m2": -2.28, "asymmetry": 0.22, "Vzz_axis": "at 78° to its shortest bond (to Mo)", "isotope": "17O", "quadrupole_coupling_size_MHz": 1.41, "highest_NQR_line_MHz": 0.419}, "O4": {"Vzz_1e21_V_per_m2": -2.06, "asymmetry": 0.28, "Vzz_axis": "at 78° to its shortest bond (to Mo)", "isotope": "17O", "quadrupole_coupling_size_MHz": 1.28, "highest_NQR_line_MHz": 0.377}, "O5": {"Vzz_1e21_V_per_m2": 2.88, "asymmetry": 0.91, "Vzz_axis": "at 14° to its shortest bond (to Mo)", "isotope": "17O", "quadrupole_coupling_size_MHz": 1.78, "highest_NQR_line_MHz": 0.479}, "O6": {"Vzz_1e21_V_per_m2": 3.23, "asymmetry": 0.58, "Vzz_axis": "at 12° to its shortest bond (to Mo)", "isotope": "17O", "quadrupole_coupling_size_MHz": 2.0, "highest_NQR_line_MHz": 0.567}, "O7": {"Vzz_1e21_V_per_m2": 3.22, "asymmetry": 0.62, "Vzz_axis": "towards a neighbouring Mo", "isotope": "17O", "quadrupole_coupling_size_MHz": 1.99, "highest_NQR_line_MHz": 0.561}}}, "structure": {"cell": {"a": 5.259, "b": 9.823, "c": 27.043}, "sites": [["Cs", "4e", 0, 0, 0.2462], ["Cs", "4f", 0, 0.5, 0.4219], ["Th", "4e", 0, 0, 0.42], ["Mo", "4g", 0.0062, 0.3027, 0], ["Mo", "8h", 0.0051, 0.7006, 0.1479], ["O", "4g", 0.1191, 0.8583, 0], ["O", "4g", 0.254, 0.5724, 0], ["O", "8h", 0.1347, 0.1412, 0.1435], ["O", "8h", 0.1366, 0.6981, 0.2062], ["O", "8h", 0.2134, 0.3185, 0.0517], ["O", "8h", 0.2411, 0.4304, 0.145], ["O", "8h", 0.2431, 0.1885, 0.399]], "relaxed_in": "r²SCAN", "starting_structure": "a measured one from the Crystallography Open Database"}, "ground_state": {"method": "r²SCAN", "program": "dft", "energy_above_hull_meV_per_atom": 0, "magnetic_order": "none"}, "notes_on_the_results": {"notes": ["By Löwdin's projections, O2's p orbital along the axis of Vzz holds 1.56 electrons, and the two across it 1.67 each on average; O6's p orbital along the axis of Vzz holds 1.54 electrons, and the two across it 1.66 each on average; O7's p orbital along the axis of Vzz holds 1.55 electrons, and the two across it 1.66 each on average. These counts move charge from anions to cations, so they compare only between sites with like neighbours, and to about 0.03 electron. In our tests an imbalance of under 0.2 electron followed the gradient poorly.", "Where the asymmetry is near 1, Vzz's sign and axis say little."]}, "run_times": {"this_property": ["r²SCAN single point with electric field gradients (72 atoms, 30 k-points): 1.8 min on 16 vCPUs (Intel Xeon).", "r²SCAN single point (72 atoms, 30 k-points): 2.3 min on 16 vCPUs (Intel Xeon).", "Together these used 65 vCPU-minutes."]}}